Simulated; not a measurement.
{"material": "amorphous SiO₂/largely crystalline HfO₂ with an oxide layer of 75% Pm and 25% Sn", "family": "dipole layers between amorphous silica and largely crystalline hafnia", "design": {"dopant": "Sn", "codopant": "Pm", "share": 75}, "added_cations_1e14_per_cm2": {"Pm": 5.44, "Sn": 1.81}, "method": "Learned potentials made this structure. NEP89 quenched the two films, and PET-MAD relaxed them, and then, with every mass set to 25 u, melted the middle of the stack at 5000 K, held it at 3200 K for 4.5 ps, cooled it to 1400 K in 9 ps and then to 100 K, and relaxed it. r²SCAN in our DFT code at 500 eV (PAW, Γ point, dipole correction) then relaxed it for up to 12 steps, towards 0.12 eV/Å. Atoms tagged 0 stayed where the potentials put them, and those tagged 2 moved as one body. The undoped stacks' and crystalline oxides' values were calculated beforehand in our DFT code, with the same PAW files. A threshold shift is the vacuum step of a blank, which is the same stack with a layer of HfO₂, less this stack's. The learned potential is poor for open 4f shells, so it melted La in place of Pm, and only the DFT relaxation tells the two apart. There Pm is trivalent, with its 4f electrons held in the core, so their levels are left out of the gap.", "check_against_measurements": "This method missed its check: for six elements, differences between mean shifts were 0.32 V off, where 0.25 was allowed and predicting no change gives 0.44. That supports a large change's direction, and not its size. The other quantities are unchecked. No measured shift was compared for Pm. No measured shift was compared for Sn.", "limits": "There is no silicon channel, gate metal or fixed charge, and the layer was put at the interface by hand. The potentials have no explicit long-range electrostatics. PET-MAD's energies favour large dipoles more than r²SCAN's do, so it probably exaggerates differences between layers. The slab's free faces can set its gap. The melt's height is fixed by an assumed volume for each oxide, which the added thickness mostly repeats.", "note": "This is one small glass. Its step scatters from glass to glass by 0.6 to 1.2 V, depending on the layer, so only the mean of many is a prediction. A state's shares are as our DFT code divides it among the atoms, and another division would give other shares.", "caution": "Some of these results are doubtful; see the notes after them.", "zero_of_the_shifts": "The blank only adds HfO₂ to HfO₂, which should shift nothing, yet its vacuum step lies 0.26 ± 0.05 V from that of the stack with no layer, for an unknown cause. So the zero of these shifts is unsure by about that much, and those from the blank were mostly more negative than the measured ones.", "threshold_shift_of_all_cells_V": {"mean": -0.425, "standard_error": 0.08, "cells": 123, "mean_from_the_stack_with_no_layer": -0.168}, "r2SCAN": {"vacuum_step_hafnia_less_silica_eV": -1.899, "slab_gap_eV": 3.834, "highest_filled_state_shares": {"Si": 0.02, "O": 0.95, "Hf": 0.01, "Pm": 0.03, "Sn": 0.0}, "lowest_empty_state_shares": {"Si": 0.0, "O": 0.42, "Hf": 0.54, "Pm": 0.0, "Sn": 0.04}, "threshold_shift_V": 0.294, "largest_force_left_eV_per_angstrom": 0.266, "dopants": {"Pm": {"effective_coordination_number": 5.37, "oxygen_bond_angstrom": 2.336, "share_of_its_oxygens_on_Si": 0.48, "share_of_its_oxygens_on_Hf": 0.56}, "Sn": {"effective_coordination_number": 4.87, "oxygen_bond_angstrom": 1.987, "share_of_its_oxygens_on_Si": 0.1, "share_of_its_oxygens_on_Hf": 0.7}}, "Si_O_Si_bridges": 42, "oxygens_on_one_Si": 12, "O_O_bonds": 0}, "structure_from_the_learned_potentials": {"cell_angstrom": [10.5, 10.5, 30.0], "elements": "Si Si O O Si O O Si O Si Si Si O O O O Si Si O O O O Si O O O O O Si O Si O O O O O Si O Si O Si O O O O O O O O O Si O Si Si Si Si O Si O O O O O Si Si O O O O O O Si O Hf O Hf O O O O O O O O O Hf O Hf Hf O O O O O O Hf Hf O Hf Hf O O O O O O Hf Hf O Hf Hf Hf O O Hf O Hf O O Hf O Hf O O Hf Hf O Hf O O O O O O Hf O O O O Hf O Hf O O O Pm O O Sn Pm O O Pm O O O O O O Pm Sn Pm O Pm O", "tags": "011000010001101000101101010110100101011010111000000101110001111011010101222121111121211212211212111121122221112122212222222212112221112211221111111111111111111111111", "positions_angstrom": [[4.136, 7.156, 6.666], [6.688, 9.06, 12.799], [7.74, 2.275, 11.488], [8.192, 3.64, 8.984], [0.783, 10.255, 6.318], [3.46, 0.611, 9.35], [5.888, 6.121, 8.885], [2.736, 6.564, 11.056], [10.328, 5.417, 8.263], [1.398, 2.364, 6.812], [1.23, 7.497, 6.237], [6.511, 7.29, 15.494], [7.39, 8.213, 11.585], [1.045, 3.868, 6.388], [3.058, 2.665, 10.73], [9.166, 0.664, 9.183], [3.33, 0.616, 7.743], [4.938, 7.411, 9.282], [7.999, 6.967, 16.13], [4.761, 0.127, 7.204], [4.717, 0.559, 14.383], [9.545, 1.557, 13.383], [5.347, 4.935, 7.863], [3.139, 0.351, 12.059], [4.253, 4.158, 8.772], [6.77, 8.352, 14.277], [7.31, 9.97, 7.419], [1.463, 6.582, 10.078], [9.026, 7.972, 11.336], [4.71, 5.647, 6.547], [8.579, 3.347, 10.559], [0.608, 2.029, 8.193], [0.932, 1.259, 5.683], [1.143, 0.783, 10.512], [3.703, 7.352, 8.225], [3.233, 5.049, 11.159], [5.804, 9.42, 7.488], [5.471, 3.774, 11.115], [9.336, 5.314, 12.851], [8.168, 1.87, 7.038], [10.5, 1.515, 9.593], [9.794, 10.191, 6.914], [7.404, 10.5, 12.869], [5.103, 9.243, 12.525], [2.154, 7.055, 12.475], [0.265, 6.257, 5.794], [1.03, 7.616, 7.867], [5.348, 8.243, 6.419], [2.071, 10.156, 7.336], [5.714, 8.797, 8.991], [7.937, 3.423, 7.411], [10.089, 2.776, 10.493], [8.584, 0.428, 7.661], [2.749, 1.108, 10.681], [4.067, 3.896, 10.386], [1.479, 6.13, 13.656], [6.418, 3.913, 7.234], [10.377, 4.962, 6.701], [2.784, 7.264, 5.809], [4.117, 7.374, 10.68], [9.856, 9.282, 11.636], [8.601, 4.678, 11.5], [7.113, 2.268, 14.069], [0.256, 6.779, 9.032], [3.979, 10.117, 13.311], [9.311, 6.893, 12.526], [2.973, 2.084, 7.113], [9.461, 7.372, 9.844], [0.846, 8.879, 5.467], [0.412, 4.986, 13.07], [8.918, 4.305, 6.456], [8.034, 1.487, 12.919], [3.668, 0.356, 24.469], [10.287, 7.354, 23.005], [6.154, 2.104, 22.705], [8.677, 5.592, 20.3], [6.151, 5.604, 22.713], [4.59, 7.402, 20.724], [6.468, 3.462, 16.71], [9.472, 3.864, 16.643], [9.884, 9.119, 18.774], [2.076, 6.067, 19.477], [0.902, 9.102, 22.713], [10.207, 1.86, 18.792], [0.9, 5.605, 22.719], [3.582, 9.291, 20.459], [10.011, 3.884, 20.78], [2.374, 2.105, 24.097], [5.786, 1.839, 15.532], [8.916, 3.853, 24.474], [8.877, 2.11, 22.51], [7.142, 9.101, 18.75], [10.06, 0.321, 20.887], [3.63, 2.111, 22.513], [7.576, 0.338, 20.547], [10.287, 3.854, 23.002], [6.159, 0.426, 18.933], [4.831, 2.16, 18.795], [0.721, 7.424, 19.129], [8.782, 2.08, 20.325], [6.152, 9.103, 22.71], [7.392, 7.215, 20.325], [9.901, 5.932, 18.704], [3.628, 9.102, 22.517], [3.665, 3.854, 24.472], [8.874, 5.603, 22.517], [2.373, 5.603, 24.102], [5.937, 7.408, 18.795], [10.198, 10.113, 15.174], [8.532, 9.055, 20.35], [2.373, 9.102, 24.1], [0.781, 0.163, 19.161], [8.916, 0.357, 24.464], [8.914, 7.354, 24.475], [7.622, 9.102, 24.098], [9.961, 7.365, 20.88], [10.29, 0.354, 22.997], [6.475, 3.853, 24.523], [3.625, 5.603, 22.515], [7.624, 2.105, 24.094], [3.665, 7.353, 24.47], [5.04, 0.355, 22.999], [6.477, 0.356, 24.523], [1.225, 3.852, 24.529], [3.658, 5.423, 20.4], [7.622, 5.603, 24.1], [2.711, 5.237, 14.225], [6.216, 3.772, 18.859], [1.227, 0.355, 24.523], [1.224, 7.356, 24.533], [6.474, 7.354, 24.526], [7.428, 2.018, 18.739], [4.91, 0.384, 20.82], [2.505, 3.692, 20.145], [5.036, 3.854, 22.998], [8.876, 9.1, 22.515], [7.356, 5.452, 18.258], [1.53, 7.916, 17.353], [0.902, 2.106, 22.71], [5.037, 7.352, 22.999], [4.542, 9.11, 18.729], [7.887, 4.875, 16.274], [4.911, 5.519, 18.854], [4.961, 3.808, 20.878], [2.851, 9.351, 14.173], [0.697, 10.303, 13.097], [5.757, 0.461, 16.932], [8.396, 4.864, 14.087], [2.629, 3.388, 14.849], [10.01, 8.195, 16.164], [2.47, 0.668, 20.155], [1.597, 0.275, 17.342], [10.442, 1.775, 15.926], [7.546, 3.884, 20.388], [1.733, 8.882, 20.043], [1.647, 1.824, 14.243], [4.572, 3.217, 14.696], [6.078, 5.823, 14.981], [1.83, 3.329, 16.627], [3.256, 9.336, 16.555], [3.709, 2.17, 20.437], [0.811, 4.033, 18.544], [5.544, 7.752, 16.72], [6.102, 4.381, 13.167], [0.752, 7.09, 14.68]]}, "structure_after_r2SCAN": {"cell_angstrom": [10.5, 10.5, 30.0], "elements": "Si Si O O Si O O Si O Si Si Si O O O O Si Si O O O O Si O O O O O Si O Si O O O O O Si O Si O Si O O O O O O O O O Si O Si Si Si Si O Si O O O O O Si Si O O O O O O Si O Hf O Hf O O O O O O O O O Hf O Hf Hf O O O O O O Hf Hf O Hf Hf O O O O O O Hf Hf O Hf Hf Hf O O Hf O Hf O O Hf O Hf O O Hf Hf O Hf O O O O O O Hf O O O O Hf O Hf O O O Pm O O Sn Pm O O Pm O O O O O O Pm Sn Pm O Pm O", "tags": "011000010001101000101101010110100101011010111000000101110001111011010101222121111121211212211212111121122221112122212222222212112221112211221111111111111111111111111", "positions_angstrom": [[4.136, 7.156, 6.666], [6.801, 9.186, 12.604], [7.832, 2.446, 11.526], [8.192, 3.64, 8.984], [0.783, 10.255, 6.318], [3.46, 0.611, 9.35], [5.888, 6.121, 8.885], [2.741, 6.6, 11.065], [10.328, 5.417, 8.263], [1.398, 2.364, 6.812], [1.23, 7.497, 6.237], [6.691, 7.269, 15.022], [7.44, 8.308, 11.39], [1.045, 3.868, 6.388], [2.913, 2.756, 10.62], [9.166, 0.664, 9.183], [3.33, 0.616, 7.743], [4.938, 7.411, 9.282], [8.16, 6.882, 15.691], [4.761, 0.127, 7.204], [4.752, 0.546, 14.469], [9.705, 1.524, 13.309], [5.347, 4.935, 7.863], [3.219, 0.503, 12.025], [4.253, 4.158, 8.772], [7.008, 8.562, 14.087], [7.31, 9.97, 7.419], [1.456, 6.588, 10.093], [9.068, 8.042, 11.25], [4.71, 5.647, 6.547], [8.66, 3.418, 10.51], [0.608, 2.029, 8.193], [0.932, 1.259, 5.683], [1.151, 0.771, 10.502], [3.703, 7.352, 8.225], [3.3, 5.107, 11.169], [5.804, 9.42, 7.488], [5.421, 3.617, 11.079], [9.439, 5.37, 12.642], [8.168, 1.87, 7.038], [10.505, 1.51, 9.586], [9.794, 10.191, 6.914], [7.532, 10.598, 12.571], [5.212, 9.42, 12.406], [2.153, 7.08, 12.493], [0.265, 6.257, 5.794], [1.03, 7.616, 7.867], [5.348, 8.243, 6.419], [2.071, 10.156, 7.336], [5.714, 8.797, 8.991], [7.937, 3.423, 7.411], [10.146, 2.803, 10.462], [8.584, 0.428, 7.661], [2.746, 1.184, 10.64], [4.041, 3.91, 10.375], [1.457, 6.054, 13.571], [6.418, 3.913, 7.234], [10.377, 4.962, 6.701], [2.784, 7.264, 5.809], [4.092, 7.446, 10.668], [9.965, 9.297, 11.576], [8.658, 4.823, 11.302], [7.237, 2.235, 13.984], [0.256, 6.779, 9.032], [4.08, 10.232, 13.227], [9.302, 6.957, 12.448], [2.973, 2.084, 7.113], [9.466, 7.417, 9.774], [0.846, 8.879, 5.467], [0.503, 4.978, 12.737], [8.918, 4.305, 6.456], [8.197, 1.518, 12.851], [4.27, 0.318, 23.914], [10.89, 7.315, 22.451], [6.756, 2.066, 22.151], [9.2, 5.568, 19.792], [6.754, 5.565, 22.158], [5.153, 7.367, 20.098], [6.931, 3.614, 16.322], [9.995, 3.756, 16.361], [10.424, 9.072, 18.274], [2.576, 5.95, 18.892], [1.504, 9.064, 22.158], [10.768, 1.811, 18.287], [1.502, 5.566, 22.164], [4.181, 9.276, 19.89], [10.593, 3.852, 20.227], [2.977, 2.066, 23.543], [5.996, 1.882, 15.477], [9.518, 3.814, 23.919], [9.479, 2.071, 21.955], [7.736, 8.926, 18.194], [10.625, 0.284, 20.373], [4.232, 2.073, 21.959], [8.161, 0.247, 19.955], [10.889, 3.816, 22.448], [6.794, 0.292, 18.346], [5.366, 2.051, 18.079], [1.249, 7.342, 18.568], [9.346, 2.048, 19.802], [6.754, 9.065, 22.155], [7.942, 7.191, 19.951], [10.383, 5.904, 18.142], [4.23, 9.064, 21.962], [4.268, 3.815, 23.917], [9.476, 5.564, 21.962], [2.976, 5.564, 23.547], [6.488, 7.268, 18.306], [10.471, 10.053, 14.974], [9.088, 8.964, 19.844], [2.976, 9.064, 23.546], [1.349, 0.107, 18.696], [9.518, 0.318, 23.909], [9.517, 7.315, 23.921], [8.225, 9.064, 23.543], [10.552, 7.322, 20.342], [10.893, 0.316, 22.442], [7.077, 3.814, 23.968], [4.227, 5.564, 21.961], [8.227, 2.066, 23.539], [4.267, 7.314, 23.916], [5.642, 0.316, 22.444], [7.079, 0.317, 23.968], [1.827, 3.814, 23.974], [4.148, 5.343, 19.836], [8.225, 5.564, 23.546], [2.677, 5.227, 14.228], [6.753, 3.744, 18.454], [1.83, 0.316, 23.969], [1.827, 7.317, 23.978], [7.077, 7.316, 23.971], [7.958, 2.044, 18.303], [5.5, 0.391, 20.282], [3.064, 3.593, 19.582], [5.639, 3.815, 22.443], [9.479, 9.062, 21.96], [7.856, 5.498, 17.972], [1.808, 7.814, 16.753], [1.505, 2.067, 22.155], [5.64, 7.313, 22.445], [5.122, 9.292, 18.164], [8.483, 4.828, 15.954], [5.39, 5.419, 18.327], [5.515, 3.713, 20.293], [2.94, 9.351, 13.947], [0.832, 10.346, 12.933], [6.877, 0.427, 16.385], [8.582, 4.756, 13.88], [2.869, 3.336, 14.568], [10.074, 8.22, 15.954], [3.014, 0.599, 19.726], [2.095, 0.183, 16.886], [10.863, 1.652, 15.738], [8.11, 3.854, 19.973], [2.376, 8.797, 19.371], [1.775, 1.87, 13.95], [4.797, 3.254, 14.433], [6.075, 6.09, 14.164], [2.306, 3.039, 16.405], [3.517, 9.088, 16.14], [4.289, 2.082, 19.827], [1.284, 4.007, 18.111], [5.781, 7.597, 16.348], [6.318, 4.247, 12.984], [0.504, 6.777, 14.608]]}, "notes_on_the_results": {"known_limit": "Where our DFT code holds a lanthanide's 4f shell in the core, it uses pslibrary's PAW files with an added f projector. That projector was set by agreement with VASP, so a repeat in VASP isn't wholly independent. "}, "run_times": ["melt and quench of 2 cells with the learned potential PET-MAD, 64 runs (165 atoms): 2,199 to 6,314 s each on 4 vCPUs (AMD EPYC, Intel Xeon).", "r²SCAN relaxation in our DFT code, 126 runs (165 atoms): 157 to 1,215 s each on 16 vCPUs (AMD EPYC, Intel Xeon).", "HSE06 single point in our DFT code, 4 runs (165 atoms): 413 to 1,012 s each on 16 vCPUs (AMD EPYC, Intel Xeon)."]}